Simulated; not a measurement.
{"formula": "Ru2Ge3", "space_group": "Pbcn", "property": "relaxed structure and formation energy", "method": {"name": "r²SCAN", "program": "dft", "known_error": "On alloys and other crystals with few anions or none in our tests, it missed measured formation enthalpies by 0.05 eV per atom and volumes by 1.5% on average. Its competing phases and elements may have used one too. Put on one zero, their energies agreed within 0.13 meV per atom in nine of ten, but about one magnetic run in fifty ended in another state."}, "notes": ["A learned potential took the relaxation's first steps, and DFT finished it. No distortion of lower symmetry was looked for, except any that an order of spins or orbitals brings, so the crystal may be unstable against one.", "The hull is built from a list of measured and predicted phases of these elements, in the same method. Most of those were relaxed by a learned potential and then loosely by DFT, which in a few left the potential's cell as it was.", "In our tests the cohesive energies of 22 transition metals missed by 0.4 eV per atom on average, and a compound carries its elements' errors in proportion.", "A label such as Ru1 counts that element's sites, in the structure's order.", "The formation energy is relative to hcp Ru and diamond Ge.", "In an intermetallic compound, boride, carbide or silicide of a transition metal, the gap in r²SCAN can be too wide as well as too narrow."], "caution": "Some of these results are doubtful; see the notes after them.", "values": {"formation_energy_eV_per_atom": -0.326, "energy_above_hull_meV_per_atom": 0, "cohesive_energy_eV_per_atom": 5.17, "band_gap_eV": 0.53, "gap_is_direct": true, "least_direct_gap_eV": 0.53, "density_g_per_cm3": 9.19, "volume_Å3_per_atom": 15.18, "magnetic_order": "none", "dimensions_of_bonding": 3, "is_polar": false, "nearest_neighbours_Å": {"Ru–Ge": 2.4}, "neighbours": {"Ru1": "8 Ge (4 at 2.43 to 2.46 and 4 at 2.79 to 2.81 Å) and 4 Ru (2 at 2.97 and 2 at 3.12 Å)", "Ru2": "6 Ge (2 at 2.40, 2 at 2.44 and 2 at 2.53 Å) and 4 Ru (2 at 3.09 and 2 at 3.17 Å)", "Ru3": "8 Ge (7 at 2.42 to 2.64 and 1 at 3.14 Å) and 4 Ru (3 at 3.09 and 1 at 3.12 Å)", "Ge1": "5 Ru at 2.44 to 2.81 Å and 1 Ge at 2.79 Å", "Ge2": "5 Ru (4 at 2.40 to 2.53 and 1 at 3.14 Å) and 4 Ge at 2.85 to 3.13 Å", "Ge3": "5 Ru at 2.42 to 2.79 Å and 4 Ge at 2.79 to 2.95 Å"}, "lowest_mixture_of_other_formulas": [{"formula": "RuGe2", "space_group": "C2/m", "share_of_atoms": 0.6, "formation_energy_eV_per_atom": -0.226, "structure_is_by_analogy": true}, {"formula": "RuGe", "space_group": "P2_13", "share_of_atoms": 0.4, "formation_energy_eV_per_atom": -0.264, "structure_is_from": "the Materials Project"}], "energy_above_that_mixture_meV_per_atom": -85}, "measured": ["Measured: band gap 0.52 eV (low-temperature, thermal gap).", "Measured: band gap 0.52 eV (orthorhombic, resistivity vs temperature).", "Measured: density 9.23 g/cm³ (orthorhombic).", "Measured: density 9.23 g/cm³ (orthorhombic Ru2Ge3 type, X-ray density).", "Measured: volume 15.11 Å³/atom (diffraction).", "Measured: volume 14.68 Å³/atom (diffraction)."], "structure": {"cell": {"a": 11.462, "b": 9.248, "c": 5.726}, "sites": [["Ru", "4c", 0, 0.0434, 0.25], ["Ru", "4c", 0, 0.5741, 0.25], ["Ru", "8d", 0.2462, 0.1877, 0.2414], ["Ge", "8d", 0.074, 0.2158, 0.9591], ["Ge", "8d", 0.1344, 0.3989, 0.4025], ["Ge", "8d", 0.1749, 0.0666, 0.5878]], "relaxed_in": "r²SCAN", "before_relaxation": {"source": "a calculated one from the Materials Project", "space_group": "Pbcn", "cell": {"a": 11.465, "b": 9.253, "c": 5.728}, "sites": [["Ru", "4c", 0, 0.0428, 0.25], ["Ru", "4c", 0, 0.5742, 0.25], ["Ru", "8d", 0.2461, 0.1877, 0.2406], ["Ge", "8d", 0.0741, 0.2149, 0.9575], ["Ge", "8d", 0.1337, 0.398, 0.4019], ["Ge", "8d", 0.1755, 0.0661, 0.587]]}}, "notes_on_the_results": {"notes": ["With a gap as narrow as this crystal's, r²SCAN can put the wrong valley lowest, as it does in Ge.", "Another structure of this formula, one from the Materials Project in space group P-4c2, lies 6 meV per atom above the crystal.", "The relaxed crystal is itself among the listed phases, one from the Materials Project, and the Materials Project or the COD lists a sample in its space group.", "No moments survive from a start with parallel spins.", "The band gap is direct, at Γ."]}, "run_times": {"relaxation_and_ground_state": ["The learned potential PET-MAD, first guess at the structure, which DFT may not use (40 atoms): 15 s on 4 vCPUs (AMD EPYC).", "r²SCAN single point, 3 runs (40 atoms): from 24 s (72 k-points) to 27 s (64 k-points) on 16 vCPUs (AMD EPYC), summing to 78 s.", "r²SCAN relaxation (40 atoms, 36 k-points, 5 steps): 33 s on 16 vCPUs (AMD EPYC).", "r²SCAN single point with band energies, 2 runs (40 atoms, 54 k-points): 18 s (bands at 4 k-points) and 51 s (bands at 69 k-points) on 16 vCPUs (AMD EPYC).", "Together these used 49 vCPU-minutes."]}}